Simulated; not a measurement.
{"formula": "HfZr2Mn9", "space_group": "P3m1", "property": "plasma frequency and Fermi velocity", "method": {"name": "r²SCAN", "program": "The DFT code and BoltzTraP2 26.3.1", "known_error": "In our tests on 28 metals, its plasma frequencies missed the measured ones by 13% in the median and were mostly too high, most of all in the magnets Fe and FeSn, at 1.7 and 2.6 times the measured."}, "notes": ["BoltzTraP2 interpolated the bands from 1131 irreducible k-points. The sums over the Fermi surface are at 300 K, without spin–orbit coupling, averaged over magnetic domains. The plasma frequency is Drude's, unscreened. All electrons are taken to have one mean free path λ, which isn't calculated. Correlations that make electrons heavier are left out.", "These are the figures of the magnetic order that is given, and can change much with that order.", "The remaining notes are on the crystal's structure and ground state.", "A non-collinear magnetic order, of which none was calculated, may be lower.", "r²SCAN can give a metal moments that are too large, or that the real one lacks, and can choose the wrong order.", "r²SCAN's large moments on Mn made several metals' volumes over 5% too large in our tests."], "caution": "The crystal's structure or ground state is in some doubt; see the notes after the results.", "values": {"plasma_frequency_eV": 0.93, "rms_fermi_velocity_1e5_m_per_s": 0.88, "resistivity_times_mean_free_path_1e-16_ohm_m2": 55.4, "lowest_plasma_frequency_eV": 0.88, "highest_plasma_frequency_eV": 1.01, "resistivity_times_mean_free_path_along_best_axis_1e-16_ohm_m2": 48.6, "resistivity_times_mean_free_path_along_worst_axis_1e-16_ohm_m2": 59.6}, "structure": {"cell": {"a": 5.177, "c": 8.244}, "sites": [["Hf", "1a", 0, 0, 0], ["Zr", "1b", "1/3", "2/3", 0.1463], ["Zr", "1b", "1/3", "2/3", 0.5115], ["Mn", "1a", 0, 0, 0.6379], ["Mn", "1c", "2/3", "1/3", 0.0752], ["Mn", "1c", "2/3", "1/3", 0.5767], ["Mn", "3d", 0.4953, 0.5047, 0.8243], ["Mn", "3d", 0.8378, 0.1622, 0.3246]], "relaxed_in": "r²SCAN", "starting_structure": "a calculated one, made by putting other elements into a structure from the Materials Project or the Crystallography Open Database and relaxing it with the learned potential PET-OMat"}, "ground_state": {"method": "r²SCAN", "program": "dft", "energy_above_hull_meV_per_atom": 36, "magnetic_order": "antiferromagnetic"}, "notes_on_the_results": {"notes": ["The plasma frequency is 0.88 eV in the ab plane and 1.01 along c, with a root mean square of 0.93. On their own k-mesh, these sums have 0.68 states per eV and atom at the Fermi level.", "The resistivity times λ is 59.6 × 10⁻¹⁶ Ω m² in the ab plane and 48.6 along c, with a harmonic mean of 55.4.", "The remaining notes are on the crystal's structure and ground state.", "In its magnetic order, a distortion strains the crystal by up to 1.1% and shifts atoms by up to 0.07 Å, which is averaged out in the structure that is given."]}, "run_times": {"this_property": ["r²SCAN single point with band energies, 14 runs (24 atoms, 224 k-points, spin-polarised): from 2.3 min (bands at 64 k-points) to 5.6 min (bands at 160 k-points) on 16 vCPUs, summing to 58 min.", "BoltzTraP2, band interpolation and Boltzmann transport, 4 runs (24 atoms, 26 bands): from 3 s (64 irreducible k-points) to 11 s (1,131 irreducible k-points) on 4 vCPUs (AMD EPYC), summing to 23 s.", "Together these used 16 vCPU-hours."]}}